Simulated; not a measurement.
{"formula": "VPd3Pt2", "space_group": "Cmmm", "property": "magnetic ordering temperature, exchange couplings and magnons", "method": {"name": "r²SCAN linear response, with a classical Monte Carlo", "program": "The DFT code and UppASD 6.0.2"}, "notes": ["The spins are turned slightly, with all the electrons free to relax, and the energy is mapped on E = −Σ J e·e over pairs of unit vectors, so a positive J favours parallel spins.", "The Curie–Weiss temperature is much rougher than an ordering temperature, and can have the wrong sign where couplings compete.", "A coupling's neighbours are the number of such pairs that an atom of its first site has, on average.", "The values leave out spin–orbit coupling.", "The remaining notes are on the crystal's structure and ground state.", "r²SCAN can give a metal moments that are too large, or that the real one lacks, and can choose the wrong order."], "caution": "Some of these results are doubtful; see the notes after them.", "values": {"curie_temperature_K": 251, "mean_field_temperature_K": 302, "curie_weiss_temperature_K": 302, "model_keeps_the_order": true, "magnon_bandwidth_meV": 264, "mean_spins_with_what_they_induce_μB": {"V": 1.39}, "chief_couplings": [{"pair": "V–V", "distance_Å": 3.85, "neighbours": 2, "J_meV": -7.9}, {"pair": "V–V", "distance_Å": 3.93, "neighbours": 2, "J_meV": 5.9}, {"pair": "V–V", "distance_Å": 5.5, "neighbours": 4, "J_meV": 11.1}, {"pair": "V–V", "distance_Å": 7.31, "neighbours": 8, "J_meV": 3.9}, {"pair": "V–V", "distance_Å": 8.23, "neighbours": 4, "J_meV": -1.3}, {"pair": "V–V", "distance_Å": 9.99, "neighbours": 8, "J_meV": 0.7}, {"pair": "V–V", "distance_Å": 10.99, "neighbours": 4, "J_meV": 1.6}]}, "structure": {"cell": {"a": 3.848, "b": 11.725, "c": 3.926}, "sites": [["V", "2a", 0, 0, 0], ["Pd", "2c", 0.5, 0, 0.5], ["Pd", "4j", 0, 0.1653, 0.5], ["Pt", "4i", 0, 0.3415, 0]], "relaxed_in": "r²SCAN", "starting_structure": "a calculated one from the Alexandria database"}, "ground_state": {"method": "r²SCAN", "program": "dft", "energy_above_hull_meV_per_atom": 27, "magnetic_order": "ferromagnetic"}, "notes_on_the_results": {"notes": ["In this calculation it is a metal.", "All of one atom's couplings add up to: V +78.0 meV. The model fades them out between 12 and 24 Å, and each sum is of the faded ones, though the chief couplings are given whole.", "In the model this order is stable against every small turn, so no spiral, canting or other order lies lower.", "Couplings that oppose this order cancel 31% of those that favour it. The Monte Carlo's figure is sensitive to errors in that share.", "The magnons are from linear spin-wave theory without anisotropy, and the stiffness D of ħω = Dq² is 795 meV Å², the geometric mean of three principal values that run from 530 to 1300. That is an exchange stiffness A of 5.0 pJ/m. But the long waves depend too much on distant couplings for that to be given as a value. The higher magnons would be broadened by the electrons' spin flips.", "The response is on a k-mesh of 972 points, with a smearing of 0.1 eV.", "A metal's distant couplings converge slowly. In our test on 142 metals of up to 16 atoms, by the force theorem, a k-mesh 1.5 times as fine, with the couplings faded out by 36 Å, changed the mean-field temperature by a median 1%. It changed those stiffnesses and magnon speeds that we would give as values by a median 3%, and one in ten by over 14%, and it reversed the order's stability against small turns in 9 of the metals."]}, "run_times": {"this_property": ["r²SCAN single point (6 atoms, 200 k-points, spin-polarised, light settings): 11 s on 4 vCPUs (AMD EPYC).", "r²SCAN single point with exchange couplings (6 atoms, 972 k-points, spin-polarised): 15 min on 4 vCPUs (Intel Xeon).", "UppASD, classical Heisenberg Monte Carlo temperature scan with the model's ground state and spin waves (1 spin and 322 couplings per cell, supercells of some thousands of spins): 6.1 min on 2 vCPUs (AMD EPYC).", "Together these used 73 vCPU-minutes."]}}